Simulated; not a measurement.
{"material": "amorphous Si₁O₀.₈N₀.₈ on GaP", "family": "amorphous insulators on silicon, germanium and other cubic channels", "design": {"channel": "GaP", "host": "Si", "guest": null, "share": 0.5, "nitrogen": 0.5}, "what": "one periodic stack of amorphous Si₁O₀.₈N₀.₈ and GaP(001), with two interfaces", "formula": "Ga48N50O49P40Si56", "method": "A stack is periodic, with two abrupt interfaces on GaP(001), and has no native oxide, interlayer, hydrogen or fixed charge. Both of the channel's faces end in Ga. The insulator has just enough extra anions to take the electrons of the faces' cut bonds. The insulator was melted and quenched between the faces by the learned potential PET-MAD, with every mass set to 25 u, under restraints that keep the channel whole, its back bonds free of anions, the anions apart and the film unpolarised. Then r²SCAN relaxed it for up to about eight steps at one k-point, with the channel's inner planes held, and lined up the two sides by the potentials at their atoms. The insulator's edges are medians over 5 cells of the glass alone, which PET-MAD quenched and r²SCAN relaxed. They are from PBE0 with 1/ε∞ of exact exchange, in one snapshot of PET-MAD's zero-point and 300 K vibrations. The channel's edges are HSE06's at r²SCAN's lattice, with the valence edge raised as spin–orbit coupling raises r²SCAN's. The code is our DFT code, but for the channel's lattice and spin–orbit shift and the glass's ε∞, which are VASP's.", "check_against_measurements": {"summary": "This method failed its check, against internal photoemission from one group on 12 channels and photoemission from seven groups on silicon. Between channels, a change in the insulator's conduction edge over the channel's valence edge was 0.68 eV off (root mean square), where 0.5 was allowed and predicting no change gives 0.70. A change of insulator was 0.69 eV off for electrons, against 0.64, and 0.87 for holes, against 0.92. Without silica, both were about twice as far off as predicting no change. Against internal photoemission, the conduction edges of insulators other than silica lay 0.5 eV too low on silicon, on average, and 0.5 eV too high on germanium. Barriers for holes were 0.7 eV too high on average, and Al₂O₃'s and HfO₂'s on silicon 0.9 to 2.3 eV too high. Nine of the alloy channels weren't compared, SiGe among them. The channel's gap, which the barrier for electrons subtracts, is unchecked, as are the density, the permittivity and the bonds.", "properties": {}}, "caveats": ["The potential feels no long-range field, and it sets where the ions near the interface end up, and so the interface's dipole. Melting eight pairs again in r²SCAN moved their mean barriers by up to 0.7 eV, and the standard errors leave that out.", "A stack has a gap if r²SCAN gives it over 0.3 eV at its one k-point. The others are averaged in, and the mean is unsound if they are the majority.", "By our own rule, a cell is partly crystallised if its cations' strongest Bragg peak is over half a perfect crystal's. Glassy ones have 0.15 to 0.4 of it, and some lie between.", "The hybrid's gaps of these glasses can miss those of real films by about 2 eV either way. Silica's is 9.9 eV against a measured 8.9 (Afanas'ev and Stesmans, 2000)."], "this_stack": {"electron_barrier_ev": null, "hole_barrier_ev": null, "r2scan_gap_at_one_k_point_ev": 0.009}, "mean_of_all_stacks": {"electron_barrier_ev": null, "hole_barrier_ev": null, "percent_with_a_gap": 30.0}, "partly_crystallised": false, "strongest_bragg_peak_of_the_cations": 0.152, "mean_atom_of_the_channel_faces": {"bonds_to_insulator_anions": 1.625, "bonds_to_insulator_cations": 0.188, "bonds_along_the_face": 0.25, "share_with_under_four_bonds": 0.25}, "largest_force_left_ev_angstrom": 0.148, "quench_ps": 13.8, "structure_from_learned_potential": {"lattice_angstrom": [[10.9, 0.0, 0.0], [0.0, 10.9, 0.0], [0.0, 0.0, 33.499]], "sites_fractional": [["Ga", 0.0457, 0.0289, 0.4063], ["Ga", 0.2551, 0.2733, 0.391], ["Ga", 0.0352, 0.54, 0.4151], ["Ga", 0.2026, 0.7102, 0.4314], ["Ga", 0.5196, 0.0299, 0.3991], ["Ga", 0.743, 0.2285, 0.4057], ["Ga", 0.5145, 0.5196, 0.3996], ["Ga", 0.7529, 0.7405, 0.4097], ["P", 0.1206, 0.4047, 0.3632], ["P", 0.3794, 0.1288, 0.3593], ["P", 0.1389, 0.8671, 0.3703], ["P", 0.3645, 0.6379, 0.3719], ["P", 0.6332, 0.3748, 0.3664], ["P", 0.8836, 0.1211, 0.3665], ["P", 0.6262, 0.8689, 0.3682], ["P", 0.8837, 0.6269, 0.3686], ["Ga", 0.0018, 0.2549, 0.3268], ["Ga", 0.2475, 0.9928, 0.3256], ["Ga", 0.0058, 0.7574, 0.328], ["Ga", 0.2574, 0.5122, 0.325], ["Ga", 0.5078, 0.2563, 0.3233], ["Ga", 0.7543, 0.9996, 0.3266], ["Ga", 0.4971, 0.7494, 0.327], ["Ga", 0.7581, 0.5044, 0.3263], ["P", 0.125, 0.125, 0.2847], ["P", 0.375, 0.375, 0.2847], ["P", 0.125, 0.625, 0.2847], ["P", 0.375, 0.875, 0.2847], ["P", 0.625, 0.125, 0.2847], ["P", 0.875, 0.375, 0.2847], ["P", 0.625, 0.625, 0.2847], ["P", 0.875, 0.875, 0.2847], ["Ga", 0.0, 0.0, 0.244], ["Ga", 0.25, 0.25, 0.244], ["Ga", 0.0, 0.5, 0.244], ["Ga", 0.25, 0.75, 0.244], ["Ga", 0.5, 0.0, 0.244], ["Ga", 0.75, 0.25, 0.244], ["Ga", 0.5, 0.5, 0.244], ["Ga", 0.75, 0.75, 0.244], ["P", 0.125, 0.375, 0.2034], ["P", 0.375, 0.125, 0.2034], ["P", 0.125, 0.875, 0.2034], ["P", 0.375, 0.625, 0.2034], ["P", 0.625, 0.375, 0.2034], ["P", 0.875, 0.125, 0.2034], ["P", 0.625, 0.875, 0.2034], ["P", 0.875, 0.625, 0.2034], ["Ga", 0.0, 0.25, 0.1627], ["Ga", 0.25, 0.0, 0.1627], ["Ga", 0.0, 0.75, 0.1627], ["Ga", 0.25, 0.5, 0.1627], ["Ga", 0.5, 0.25, 0.1627], ["Ga", 0.75, 0.0, 0.1627], ["Ga", 0.5, 0.75, 0.1627], ["Ga", 0.75, 0.5, 0.1627], ["P", 0.125, 0.125, 0.122], ["P", 0.375, 0.375, 0.122], ["P", 0.125, 0.625, 0.122], ["P", 0.375, 0.875, 0.122], ["P", 0.625, 0.125, 0.122], ["P", 0.875, 0.375, 0.122], ["P", 0.625, 0.625, 0.122], ["P", 0.875, 0.875, 0.122], ["Ga", 0.0044, 0.9974, 0.0792], ["Ga", 0.2458, 0.2554, 0.0824], ["Ga", 0.004, 0.4951, 0.0823], ["Ga", 0.2559, 0.7504, 0.0785], ["Ga", 0.4995, 0.9971, 0.084], ["Ga", 0.7556, 0.2479, 0.0801], ["Ga", 0.5002, 0.5004, 0.0786], ["Ga", 0.7546, 0.7434, 0.0826], ["P", 0.1275, 0.3761, 0.0402], ["P", 0.3776, 0.1308, 0.0454], ["P", 0.1268, 0.8704, 0.0355], ["P", 0.3843, 0.628, 0.0349], ["P", 0.634, 0.3772, 0.0363], ["P", 0.8816, 0.1246, 0.0382], ["P", 0.6171, 0.8618, 0.0467], ["P", 0.8862, 0.6242, 0.0431], ["Ga", 0.9996, 0.2633, 0.9958], ["Ga", 0.268, 0.0017, 0.0046], ["Ga", 0.0456, 0.687, 0.997], ["Ga", 0.2198, 0.5349, 0.0], ["Ga", 0.5375, 0.2082, 0.0074], ["Ga", 0.7362, 0.9913, 0.0102], ["Ga", 0.5279, 0.7464, 0.9931], ["Ga", 0.7859, 0.4921, 0.999], ["O", 0.0137, 0.7126, 0.6754], ["N", 0.494, 0.2421, 0.6652], ["N", 0.2635, 0.7953, 0.4788], ["O", 0.9173, 0.7884, 0.6067], ["Si", 0.332, 0.8991, 0.7073], ["Si", 0.9322, 0.3977, 0.9197], ["O", 0.8567, 0.398, 0.8225], ["N", 0.7903, 0.2485, 0.4596], ["N", 0.5462, 0.992, 0.8053], ["N", 0.3842, 0.017, 0.6791], ["N", 0.9483, 0.7963, 0.877], ["N", 0.2166, 0.1567, 0.8895], ["Si", 0.6595, 0.0161, 0.9396], ["N", 0.6851, 0.154, 0.8554], ["O", 0.9166, 0.7061, 0.9513], ["O", 0.071, 0.6836, 0.5551], ["N", 0.3753, 0.4896, 0.6537], ["N", 0.8714, 0.6031, 0.7373], ["Si", 0.2187, 0.5152, 0.6417], ["O", 0.7362, 0.4661, 0.4839], ["N", 0.4366, 0.1476, 0.7483], ["Si", 0.6439, 0.8714, 0.7924], ["O", 0.1715, 0.175, 0.4962], ["O", 0.9658, 0.3749, 0.7568], ["Si", 0.0138, 0.115, 0.8301], ["O", 0.5934, 0.1341, 0.508], ["Si", 0.2357, 0.1635, 0.4531], ["N", 0.9309, 0.8794, 0.5297], ["O", 0.3287, 0.0891, 0.8182], ["N", 0.5544, 0.9885, 0.9019], ["Si", 0.9404, 0.7534, 0.5598], ["Si", 0.9471, 0.273, 0.5644], ["N", 0.8642, 0.1364, 0.5617], ["N", 0.0751, 0.2671, 0.8329], ["Si", 0.2531, 0.0353, 0.8551], ["N", 0.8715, 0.0268, 0.7016], ["Si", 0.3521, 0.5382, 0.7044], ["Si", 0.9825, 0.3423, 0.6484], ["O", 0.5057, 0.6553, 0.8595], ["N", 0.5966, 0.2095, 0.5829], ["N", 0.9038, 0.3951, 0.9696], ["O", 0.6328, 0.7411, 0.5768], ["Si", 0.2202, 0.1246, 0.539], ["N", 0.9248, 0.0678, 0.8691], ["Si", 0.6929, 0.6338, 0.5515], ["O", 0.9266, 0.1625, 0.7931], ["Si", 0.6437, 0.6203, 0.8714], ["Si", 0.7595, 0.9278, 0.7041], ["N", 0.7984, 0.0106, 0.4875], ["O", 0.2214, 0.8242, 0.6879], ["O", 0.7201, 0.408, 0.7411], ["Si", 0.7714, 0.7075, 0.7259], ["Si", 0.1894, 0.9346, 0.4787], ["O", 0.3633, 0.1671, 0.549], ["Si", 0.989, 0.665, 0.9057], ["N", 0.1324, 0.6293, 0.9158], ["O", 0.4505, 0.8144, 0.9496], ["O", 0.6331, 0.62, 0.4306], ["N", 0.7119, 0.7277, 0.9021], ["Si", 0.2019, 0.3777, 0.5511], ["Si", 0.3882, 0.3719, 0.4815], ["O", 0.3237, 0.6867, 0.8109], ["N", 0.8937, 0.3681, 0.6037], ["O", 0.278, 0.4653, 0.9539], ["Si", 0.6196, 0.547, 0.4739], ["Si", 0.1984, 0.6444, 0.5769], ["O", 0.6803, 0.4761, 0.8776], ["Si", 0.2838, 0.746, 0.7683], ["Si", 0.6183, 0.2455, 0.6335], ["N", 0.72, 0.8915, 0.8374], ["N", 0.339, 0.2803, 0.4444], ["O", 0.3058, 0.7252, 0.5569], ["Si", 0.5147, 0.9363, 0.6617], ["Si", 0.7258, 0.1145, 0.5876], ["O", 0.7733, 0.1067, 0.9292], ["N", 0.5322, 0.5102, 0.7943], ["N", 1.0, 0.1916, 0.6501], ["N", 0.2011, 0.5619, 0.6937], ["N", 0.2241, 0.9668, 0.5297], ["Si", 0.414, 0.9329, 0.9213], ["N", 0.5421, 0.756, 0.7844], ["Si", 0.5099, 0.2079, 0.5407], ["Si", 0.8651, 0.4537, 0.7297], ["O", 0.0886, 0.9621, 0.9205], ["N", 0.4795, 0.4425, 0.7164], ["Si", 0.7001, 0.1243, 0.4731], ["Si", 0.5744, 0.8784, 0.5733], ["O", 0.6842, 0.6484, 0.9778], ["Si", 0.7974, 0.7772, 0.8601], ["Si", 0.8052, 0.1586, 0.8849], ["Si", 0.178, 0.0803, 0.9331], ["O", 0.8981, 0.4022, 0.6847], ["O", 0.3285, 0.9294, 0.8799], ["O", 0.9541, 0.4442, 0.4508], ["N", 0.1364, 0.1706, 0.4152], ["Si", 0.4709, 0.6391, 0.8115], ["O", 0.6938, 0.5037, 0.5741], ["O", 0.6287, 0.6327, 0.7223], ["N", 0.6022, 0.0786, 0.9828], ["N", 0.7422, 0.1495, 0.637], ["O", 0.8361, 0.6609, 0.5421], ["O", 0.8266, 0.588, 0.6353], ["O", 0.0838, 0.3639, 0.9141], ["Si", 0.4127, 0.0353, 0.7814], ["N", 0.5091, 0.9161, 0.615], ["O", 0.6022, 0.6317, 0.512], ["N", 0.0456, 0.9449, 0.4579], ["O", 0.8453, 0.7895, 0.4517], ["O", 0.2645, 0.4091, 0.5079], ["N", 0.7378, 0.894, 0.9621], ["N", 0.1215, 0.2471, 0.5632], ["N", 0.6306, 0.1096, 0.428], ["Si", 0.7622, 0.7478, 0.9489], ["Si", 0.137, 0.7023, 0.7018], ["O", 0.9209, 0.35, 0.5228], ["Si", 0.8876, 0.7192, 0.6495], ["N", 0.6453, 0.3991, 0.6424], ["O", 0.1126, 0.1558, 0.9695], ["O", 0.2904, 0.0228, 0.4538], ["Si", 0.7676, 0.4653, 0.6149], ["N", 0.9146, 0.5298, 0.8919], ["O", 0.2513, 0.4185, 0.8748], ["O", 0.4769, 0.8202, 0.6967], ["Si", 0.5901, 0.475, 0.7509], ["Si", 0.5013, 0.4044, 0.6672], ["Si", 0.8126, 0.5016, 0.853], ["N", 0.7845, 0.7866, 0.6807], ["O", 0.4855, 0.3367, 0.5166], ["N", 0.728, 0.85, 0.7489], ["O", 0.4717, 0.8792, 0.5352], ["N", 0.3318, 0.9024, 0.7586], ["N", 0.7658, 0.6426, 0.8352], ["N", 0.1115, 0.988, 0.8382], ["N", 0.2252, 0.4905, 0.5815], ["Si", 0.8762, 0.123, 0.6652], ["Si", 0.9077, 0.8987, 0.4776], ["N", 0.312, 0.0177, 0.9517], ["O", 0.4823, 0.4809, 0.4595], ["N", 0.7024, 0.9734, 0.5665], ["Si", 0.3289, 0.8388, 0.5269], ["Si", 0.8573, 0.3746, 0.4791], ["Si", 0.6195, 0.0179, 0.8513], ["Si", 0.0145, 0.9421, 0.8784], ["Si", 0.1986, 0.4937, 0.9145], ["Si", 0.1621, 0.2964, 0.8736], ["O", 0.6285, 0.9902, 0.6879], ["O", 0.1936, 0.6594, 0.6248], ["O", 0.145, 0.7251, 0.7513], ["O", 0.8638, 0.2936, 0.8945], ["Si", 0.8298, 0.9976, 0.5375], ["N", 0.378, 0.6585, 0.7362], ["Si", 0.9553, 0.3108, 0.7995], ["Si", 0.5169, 0.7261, 0.7355], ["Si", 0.4425, 0.144, 0.7007], ["O", 0.1125, 0.4101, 0.6435]]}, "structure_after_r2scan": {"lattice_angstrom": [[10.9, 0.0, 0.0], [0.0, 10.9, 0.0], [0.0, 0.0, 33.499]], "sites_fractional": [["Ga", 0.0393, 0.025, 0.4078], ["Ga", 0.2563, 0.2683, 0.3917], ["Ga", 0.019, 0.5245, 0.4134], ["Ga", 0.1646, 0.6933, 0.4519], ["Ga", 0.5169, 0.0242, 0.398], ["Ga", 0.7326, 0.2274, 0.4073], ["Ga", 0.5071, 0.5235, 0.3986], ["Ga", 0.746, 0.7403, 0.4102], ["P", 0.1226, 0.402, 0.3638], ["P", 0.3776, 0.1255, 0.3587], ["P", 0.1354, 0.8682, 0.3687], ["P", 0.3609, 0.6419, 0.3694], ["P", 0.6282, 0.3751, 0.367], ["P", 0.8788, 0.1222, 0.3677], ["P", 0.6254, 0.8671, 0.3672], ["P", 0.8793, 0.6273, 0.3692], ["Ga", 0.001, 0.2533, 0.3274], ["Ga", 0.244, 0.992, 0.325], ["Ga", 0.0045, 0.7556, 0.3275], ["Ga", 0.2579, 0.5123, 0.3246], ["Ga", 0.5061, 0.2553, 0.3234], ["Ga", 0.7534, 0.9992, 0.3266], ["Ga", 0.4963, 0.7467, 0.3263], ["Ga", 0.7555, 0.5026, 0.3265], ["P", 0.125, 0.125, 0.2847], ["P", 0.375, 0.375, 0.2847], ["P", 0.125, 0.625, 0.2847], ["P", 0.375, 0.875, 0.2847], ["P", 0.625, 0.125, 0.2847], ["P", 0.875, 0.375, 0.2847], ["P", 0.625, 0.625, 0.2847], ["P", 0.875, 0.875, 0.2847], ["Ga", 0.0, 0.0, 0.244], ["Ga", 0.25, 0.25, 0.244], ["Ga", 0.0, 0.5, 0.244], ["Ga", 0.25, 0.75, 0.244], ["Ga", 0.5, 0.0, 0.244], ["Ga", 0.75, 0.25, 0.244], ["Ga", 0.5, 0.5, 0.244], ["Ga", 0.75, 0.75, 0.244], ["P", 0.125, 0.375, 0.2034], ["P", 0.375, 0.125, 0.2034], ["P", 0.125, 0.875, 0.2034], ["P", 0.375, 0.625, 0.2034], ["P", 0.625, 0.375, 0.2034], ["P", 0.875, 0.125, 0.2034], ["P", 0.625, 0.875, 0.2034], ["P", 0.875, 0.625, 0.2034], ["Ga", 0.0, 0.25, 0.1627], ["Ga", 0.25, 0.0, 0.1627], ["Ga", 0.0, 0.75, 0.1627], ["Ga", 0.25, 0.5, 0.1627], ["Ga", 0.5, 0.25, 0.1627], ["Ga", 0.75, 0.0, 0.1627], ["Ga", 0.5, 0.75, 0.1627], ["Ga", 0.75, 0.5, 0.1627], ["P", 0.125, 0.125, 0.122], ["P", 0.375, 0.375, 0.122], ["P", 0.125, 0.625, 0.122], ["P", 0.375, 0.875, 0.122], ["P", 0.625, 0.125, 0.122], ["P", 0.875, 0.375, 0.122], ["P", 0.625, 0.625, 0.122], ["P", 0.875, 0.875, 0.122], ["Ga", 0.0013, 0.9974, 0.0784], ["Ga", 0.2424, 0.2563, 0.0833], ["Ga", 0.9986, 0.5001, 0.0823], ["Ga", 0.2499, 0.7523, 0.0792], ["Ga", 0.4972, 1.0, 0.0841], ["Ga", 0.7521, 0.2486, 0.0807], ["Ga", 0.4997, 0.5006, 0.0801], ["Ga", 0.7528, 0.7459, 0.0818], ["P", 0.1149, 0.3713, 0.041], ["P", 0.3692, 0.1308, 0.0461], ["P", 0.122, 0.8646, 0.0334], ["P", 0.3789, 0.6276, 0.0371], ["P", 0.6267, 0.3771, 0.0378], ["P", 0.871, 0.1231, 0.0379], ["P", 0.6095, 0.8616, 0.0466], ["P", 0.8856, 0.6279, 0.0404], ["Ga", 0.9794, 0.2652, 0.9959], ["Ga", 0.2619, 0.0002, 0.005], ["Ga", 0.0476, 0.6795, 0.9885], ["Ga", 0.2248, 0.5179, 0.0055], ["Ga", 0.5248, 0.2127, 0.0081], ["Ga", 0.7222, 0.9944, 0.0091], ["Ga", 0.5083, 0.7499, 0.9941], ["Ga", 0.7733, 0.4933, 0.0013], ["O", 0.982, 0.7085, 0.6785], ["N", 0.4674, 0.2415, 0.6661], ["N", 0.2432, 0.7962, 0.4876], ["O", 0.8949, 0.787, 0.6083], ["Si", 0.3018, 0.8978, 0.7082], ["Si", 0.9059, 0.3998, 0.9203], ["O", 0.8283, 0.4018, 0.8227], ["N", 0.775, 0.2478, 0.4617], ["N", 0.5182, 0.994, 0.8055], ["N", 0.3578, 0.0137, 0.6799], ["N", 0.9221, 0.7987, 0.8781], ["N", 0.1921, 0.1631, 0.8898], ["Si", 0.633, 0.0213, 0.9403], ["N", 0.6535, 0.1574, 0.8561], ["O", 0.8831, 0.708, 0.9516], ["O", 0.049, 0.6818, 0.556], ["N", 0.3486, 0.4893, 0.6551], ["N", 0.8447, 0.6063, 0.7401], ["Si", 0.1927, 0.5141, 0.6436], ["O", 0.7282, 0.4728, 0.4817], ["N", 0.4032, 0.1489, 0.7485], ["Si", 0.6174, 0.8729, 0.7937], ["O", 0.1547, 0.1767, 0.496], ["O", 0.9425, 0.3789, 0.758], ["Si", 0.986, 0.1192, 0.8317], ["O", 0.5756, 0.132, 0.5089], ["Si", 0.2273, 0.161, 0.4546], ["N", 0.9152, 0.8805, 0.5315], ["O", 0.2997, 0.0898, 0.8184], ["N", 0.5281, 0.9922, 0.9022], ["Si", 0.9194, 0.7538, 0.5613], ["Si", 0.9279, 0.2759, 0.5653], ["N", 0.8457, 0.138, 0.5638], ["N", 0.0481, 0.2723, 0.8343], ["Si", 0.2254, 0.0396, 0.8559], ["N", 0.8475, 0.0213, 0.7027], ["Si", 0.3256, 0.5369, 0.7057], ["Si", 0.9569, 0.3476, 0.6502], ["O", 0.4758, 0.6526, 0.8615], ["N", 0.5768, 0.2079, 0.5838], ["N", 0.882, 0.3955, 0.97], ["O", 0.6097, 0.7391, 0.5782], ["Si", 0.2008, 0.1332, 0.5403], ["N", 0.8944, 0.0704, 0.8703], ["Si", 0.6716, 0.6338, 0.5522], ["O", 0.8979, 0.1677, 0.7951], ["Si", 0.616, 0.6221, 0.8725], ["Si", 0.7318, 0.926, 0.7055], ["N", 0.784, 0.0109, 0.4891], ["O", 0.1938, 0.8195, 0.6889], ["O", 0.6962, 0.4114, 0.7425], ["Si", 0.7432, 0.7083, 0.7272], ["Si", 0.1738, 0.9378, 0.4829], ["O", 0.3444, 0.178, 0.549], ["Si", 0.9538, 0.6685, 0.9081], ["N", 0.0922, 0.6282, 0.9279], ["O", 0.4244, 0.8221, 0.9518], ["O", 0.6221, 0.6235, 0.4303], ["N", 0.6833, 0.7301, 0.9027], ["Si", 0.1868, 0.3833, 0.5513], ["Si", 0.3798, 0.3731, 0.4821], ["O", 0.293, 0.6849, 0.8122], ["N", 0.8708, 0.3683, 0.6055], ["O", 0.2601, 0.4657, 0.9549], ["Si", 0.6078, 0.5493, 0.4733], ["Si", 0.1738, 0.6477, 0.5802], ["O", 0.6554, 0.4787, 0.8788], ["Si", 0.2543, 0.7451, 0.7693], ["Si", 0.5926, 0.2442, 0.6343], ["N", 0.6927, 0.8952, 0.8384], ["N", 0.3312, 0.2769, 0.4462], ["O", 0.2817, 0.7391, 0.566], ["Si", 0.4907, 0.9345, 0.6643], ["Si", 0.7063, 0.1144, 0.589], ["O", 0.7367, 0.1231, 0.9296], ["N", 0.5086, 0.5166, 0.795], ["N", 0.9703, 0.1961, 0.6554], ["N", 0.1736, 0.5579, 0.6958], ["N", 0.2045, 0.9755, 0.5337], ["Si", 0.388, 0.9382, 0.9221], ["N", 0.5126, 0.7579, 0.7871], ["Si", 0.4934, 0.2097, 0.5409], ["Si", 0.8405, 0.4566, 0.7314], ["O", 0.0643, 0.9676, 0.9212], ["N", 0.4549, 0.4435, 0.7174], ["Si", 0.6842, 0.1232, 0.4743], ["Si", 0.5571, 0.8788, 0.5754], ["O", 0.6579, 0.6574, 0.9793], ["Si", 0.77, 0.7803, 0.861], ["Si", 0.7771, 0.1638, 0.8853], ["Si", 0.1548, 0.0858, 0.9339], ["O", 0.8754, 0.4107, 0.6861], ["O", 0.3012, 0.9337, 0.8808], ["O", 0.9474, 0.4323, 0.4514], ["N", 0.1353, 0.1634, 0.4143], ["Si", 0.4403, 0.6406, 0.8138], ["O", 0.672, 0.5022, 0.5741], ["O", 0.6014, 0.632, 0.7256], ["N", 0.5781, 0.0757, 0.9846], ["N", 0.7173, 0.1482, 0.6389], ["O", 0.8141, 0.6636, 0.5433], ["O", 0.7983, 0.5878, 0.6363], ["O", 0.0592, 0.3667, 0.9164], ["Si", 0.3821, 0.0362, 0.7815], ["N", 0.494, 0.9189, 0.6175], ["O", 0.5855, 0.6311, 0.5119], ["N", 0.0332, 0.9417, 0.4596], ["O", 0.834, 0.7891, 0.4531], ["O", 0.2555, 0.4116, 0.5086], ["N", 0.7212, 0.9026, 0.9597], ["N", 0.103, 0.2532, 0.5632], ["N", 0.6197, 0.1084, 0.4286], ["Si", 0.7331, 0.7533, 0.9493], ["Si", 0.1085, 0.6983, 0.7033], ["O", 0.9011, 0.3547, 0.5245], ["Si", 0.8602, 0.7179, 0.6505], ["N", 0.6188, 0.3983, 0.6431], ["O", 0.0893, 0.1625, 0.9692], ["O", 0.2771, 0.0188, 0.4571], ["Si", 0.7414, 0.4645, 0.6157], ["N", 0.8928, 0.5312, 0.8914], ["O", 0.2176, 0.4328, 0.8765], ["O", 0.451, 0.8179, 0.6979], ["Si", 0.5659, 0.4801, 0.751], ["Si", 0.4749, 0.404, 0.6681], ["Si", 0.7862, 0.5052, 0.8535], ["N", 0.7553, 0.7849, 0.6818], ["O", 0.4777, 0.3402, 0.5171], ["N", 0.6988, 0.8486, 0.7502], ["O", 0.4513, 0.8836, 0.5388], ["N", 0.3033, 0.9013, 0.7594], ["N", 0.7372, 0.6457, 0.8361], ["N", 0.0829, 0.9929, 0.8396], ["N", 0.2062, 0.495, 0.5822], ["Si", 0.8464, 0.1219, 0.6678], ["Si", 0.8931, 0.8994, 0.4794], ["N", 0.2899, 0.0259, 0.9517], ["O", 0.472, 0.4813, 0.459], ["N", 0.6858, 0.9727, 0.5681], ["Si", 0.3065, 0.847, 0.5343], ["Si", 0.8431, 0.3739, 0.4799], ["Si", 0.5903, 0.0181, 0.8524], ["Si", 0.987, 0.946, 0.8797], ["Si", 0.1676, 0.4934, 0.9191], ["Si", 0.137, 0.3027, 0.8744], ["O", 0.6019, 0.9912, 0.6908], ["O", 0.158, 0.6563, 0.6279], ["O", 0.1157, 0.7234, 0.7528], ["O", 0.8397, 0.2978, 0.8936], ["Si", 0.8135, 0.9982, 0.5392], ["N", 0.3503, 0.6582, 0.7377], ["Si", 0.9297, 0.3156, 0.8007], ["Si", 0.4878, 0.7277, 0.7374], ["Si", 0.4112, 0.1442, 0.7009], ["O", 0.0904, 0.4053, 0.6438]]}, "definitions": "The barrier for holes is the channel's valence edge less the insulator's, and that for electrons is the insulator's conduction edge less the channel's. By our own rule, the glass's valence edge passes over one filled level for every 20 anions, which in oxides usually puts it 0.2 to 0.7 eV under the highest, and with nitrogen can put it further. Its conduction edge passes over up to as many empty levels that are spread over fewer than ten atoms.", "notes_on_the_results": {"why_null": "Most of this design's stacks have no gap, so charge can cross their interfaces and pin the line-up. The mean barriers are left null, as are those of each stack with no gap."}, "run_times": ["r²SCAN and HSE06 on the channel's crystal in our DFT code (8 atoms): 15 s on 16 vCPUs (AMD EPYC).", "melt, quench and vibrations of the glass with PET-MAD, 6 runs (125 atoms): 1,807 to 3,124 s each on 4 vCPUs (AMD EPYC).", "r²SCAN relaxation of the glass in our DFT code, 5 runs (125 atoms): 89 to 434 s each on 16 vCPUs (AMD EPYC).", "levels of the glass in our DFT code, once with HSE06 and twice with dielectric-dependent PBE0, 5 runs (125 atoms): 281 to 481 s each on 16 vCPUs (AMD EPYC, Intel Xeon).", "r²SCAN relaxation of the glass in our DFT code, with no result: 279 s on 16 vCPUs (AMD EPYC).", "melt and quench of the insulator on the channel with PET-MAD, 10 runs (243 atoms): 512 to 3,422 s each on 16 vCPUs (AMD EPYC, Intel Xeon).", "r²SCAN relaxation of the stack in our DFT code, 10 runs (243 atoms): 163 to 437 s each on 16 vCPUs (AMD EPYC, Intel Xeon)."]}